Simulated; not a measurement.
{"formula": "ZrMnSi", "space_group": "P-62m", "property": "magnetic ground state among collinear orders", "method": {"name": "r²SCAN", "program": "dft", "known_error": "On metals of V to Ni other than oxides and halides in our tests, it told rightly whether a magnet has a net moment or is an antiferromagnet in 82 of 96, made strong magnets' net moments 14% too large on average, and gave moments to 13 of 22 that have no magnetic order. Its competing phases and elements may have used any of our builds. Put on one zero, their energies agreed within 0.13 meV per atom in nine of ten, but about one magnetic run in fifty ended in another state."}, "notes": ["The moments are spins alone, and a site's is that within a sphere whose radius is about 0.4 of its atom's shortest bond.", "A label such as Si1 counts that element's sites, in the structure's order.", "The polarisation is averaged over about 0.1 eV.", "Moments that are too large can reverse the polarisation's sign, as they do in iron.", "In our tests r²SCAN made most magnetic metals' net moments too large, a few by over half. A weak moment can be several times too large, and even a large one may not be real.", "r²SCAN's large moments on Mn made several metals' volumes over 5% too large in our tests."], "caution": "Some of these results are doubtful; see the notes after them.", "values": {"magnetic_order": "ferromagnetic", "kind_of_order_is_decided_in_this_method": true, "net_moment_μB_per_formula_unit": 2.67, "magnetisation_T": 0.64, "site_moments_μB": {"Zr": -0.34, "Mn": 3.25, "Si1": -0.1}, "spin_polarisation_at_fermi_level_percent": 46, "list_of_orders": [{"order": "parallel spins", "energy_meV_per_magnetic_atom": 0}, {"order": "spins opposed in none of the Mn–Mn pairs at 2.81 Å, none at 3.78 Å and 2/3 at 4.48 Å", "energy_meV_per_magnetic_atom": 94}, {"order": "spins opposed in none of the Mn–Mn pairs at 2.81 Å, half at 3.78 Å and none at 4.48 Å", "energy_meV_per_magnetic_atom": 102}, {"order": "spins opposed in 2/3 of the Mn–Mn pairs at 2.81 Å, none at 3.78 Å and 1/3 at 4.48 Å", "energy_meV_per_magnetic_atom": 124}]}, "structure": {"cell": {"a": 6.693, "c": 3.783}, "sites": [["Zr", "3f", 0.4141, 0, 0], ["Mn", "3g", 0.7575, 0, 0.5], ["Si", "1a", 0, 0, 0], ["Si", "2d", "1/3", "2/3", 0.5]], "relaxed_in": "r²SCAN", "starting_structure": "a calculated one from the Open Quantum Materials Database"}, "ground_state": {"method": "r²SCAN", "program": "dft", "energy_above_hull_meV_per_atom": 10}, "notes_on_the_results": {"notes": ["By their coarse meshes of k-points, the list's energies can be several meV off.", "The crystal lies 10 meV per atom above another structure of this formula, one from the Materials Project in space group Pnma.", "The opposed moments on Zr are too small to count in the order's name, and over 0.5 μB they would make it ferrimagnetic.", "This is the lowest state found from 16 collinear starts. The list's distances and energies, per Mn, are from rougher runs with fewer k-points, on the structure relaxed from parallel spins. With the two compared states relaxed and with the full k-points, the best other state lies 89 meV per Mn higher. The list leaves out further states, from +145 up."]}}